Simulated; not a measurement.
{"formula": "Au3NbTe4", "space_group": "P-43m", "property": "band gap under pressure", "method": {"name": "r²SCAN+rVV10, from cells of slightly less and more volume with the shape and atoms relaxed, at 0 K", "program": "dft", "known_error": "In our tests of r²SCAN on nine mostly stiff crystals without moments, the gap's dE/d ln V was on average 1.0 eV from the measured one and its dE/dP 7 meV per GPa, though a soft crystal's error per GPa can be many times that."}, "notes": ["The slopes leave out spin–orbit coupling, which can change them.", "The remaining notes are on the crystal's structure and ground state.", "Without spin–orbit coupling, a narrow gap in r²SCAN+rVV10 of a compound of Sb, Te, Hg or Tl can be too wide as well as too narrow."], "caution": "Some of these results are doubtful; see the notes after them.", "structure": {"cell": {"a": 6.209}, "sites": [["Au", "3c", 0, 0.5, 0.5], ["Nb", "1b", 0.5, 0.5, 0.5], ["Te", "4e", 0.2462, 0.2462, 0.2462]], "relaxed_in": "r²SCAN+rVV10", "starting_structure": "a calculated one from the Alexandria database"}, "values": {"gap_slope_with_pressure_meV_per_GPa": null, "gap_slope_with_log_volume_eV": null, "least_direct_gap_slope_with_log_volume_eV": 0.14, "hydrostatic_bulk_modulus_GPa": 33.5}, "ground_state": {"method": "r²SCAN+rVV10", "program": "dft", "energy_above_hull_meV_per_atom": 1, "band_gap_eV": 1.18, "band_gap_with_spin_orbit_eV": 1.09, "magnetic_order": "none"}, "notes_on_the_results": {"notes": ["With 2% less and more volume (steps of 0.02 in ln V), and the shape and atoms relaxed, the pressure changes by +0.70 and −0.64 GPa, which is a bulk modulus of 33.5 GPa.", "The r²SCAN+rVV10 gap changes by −18 meV when squeezed and by +9 meV when stretched. Those make no single slope, as the bottom of the conduction bands moves to another k-point when stretched. The squeezed side alone gives a dE/d ln V of 0.90 eV and the stretched side 0.47, and neither counts as a result.", "The least direct gap changes by −3 meV when squeezed and by +2 meV when stretched, so its dE/d ln V is 0.14 eV and its dE/dP is −4.1 meV per GPa.", "A slope of under 1 eV in the volume is within the method's error, so even its sign is unsure."]}, "run_times": {"this_property": ["r²SCAN+rVV10 relaxation in a fixed cell, 3 runs (8 atoms, 256 k-points): from 9 s (2 steps) to 17 s (3 steps) on 16 vCPUs (AMD EPYC), summing to 39 s.", "r²SCAN+rVV10 single point with band energies, 3 runs (8 atoms, 54 k-points): from 15 s (bands at 29 k-points) to 17 s (bands at 28 k-points) on 4 vCPUs (AMD EPYC), summing to 48 s.", "Together these used 14 vCPU-minutes."]}}